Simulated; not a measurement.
{"formula": "BaYPd8B2", "space_group": "P6/mmm", "property": "relaxed structure and formation energy", "method": {"name": "r²SCAN", "program": "dft", "known_error": "On alloys and other crystals with few anions or none in our tests, it missed measured formation enthalpies by 0.05 eV per atom and volumes by 1.5% on average. Its competing phases and elements may have used any of our builds. Put on one zero, their energies agreed within 0.13 meV per atom in nine of ten, but about one magnetic run in fifty ended in another state."}, "notes": ["A learned potential took the relaxation's first steps, and DFT finished it. No distortion of lower symmetry was looked for, except any that an order of spins or orbitals brings, so the crystal may be unstable against one.", "The hull is built from a list of measured and predicted phases of these elements, in the same method. Most of those were relaxed by a learned potential and then loosely by DFT, which in a few left the potential's cell as it was.", "In our tests the cohesive energies of 22 transition metals missed by 0.4 eV per atom on average, and a compound carries its elements' errors in proportion.", "The states at the Fermi level are averaged over about 0.1 eV.", "A label such as Pd1 counts that element's sites, in the structure's order.", "Our list of phases has no other structure of this formula, so none was compared."], "values": {"formation_energy_eV_per_atom": -0.585, "energy_above_hull_meV_per_atom": 29, "cohesive_energy_eV_per_atom": 4.86, "band_gap_eV": 0.0, "states_at_fermi_level_per_eV_per_atom": 0.25, "unenhanced_sommerfeld_coefficient_mJ_per_K2_per_mol_of_atoms": 0.59, "density_g_per_cm3": 9.17, "volume_Å3_per_atom": 16.59, "magnetic_order": "none", "dimensions_of_bonding": 3, "is_polar": false, "nearest_neighbours_Å": {"Pd–B": 2.16, "Pd–Pd": 2.75, "Y–Pd": 3.11, "Ba–Pd": 3.17}, "neighbours": {"Ba": "18 Pd (6 at 3.17 and 12 at 3.61 Å) and 2 Y at 3.81 Å", "Y": "12 Pd at 3.11 Å, 6 B at 3.17 Å and 2 Ba at 3.81 Å", "Pd1": "9 Pd (6 at 2.83 and 3 at 3.17 Å) and 3 Ba at 3.17 Å", "Pd2": "2 B at 2.16 Å (95° apart), 7 Pd (4 at 2.75, 2 at 2.83 and 1 at 2.93 Å), 2 Y at 3.11 Å and 2 Ba at 3.61 Å", "B": "6 Pd at 2.16 Å and 3 Y at 3.17 Å"}, "lowest_mixture_of_other_formulas": [{"formula": "BaPd4B", "space_group": "Pnma", "share_of_atoms": 0.5, "formation_energy_eV_per_atom": -0.524, "structure_is_from": "the Materials Project"}, {"formula": "Y2Pd6B", "space_group": "R-3m", "share_of_atoms": 0.375, "formation_energy_eV_per_atom": -0.847, "structure_is_from": "Alexandria"}, {"formula": "Pd2B", "space_group": "Pnnm", "share_of_atoms": 0.125, "formation_energy_eV_per_atom": -0.277, "structure_is_from": "the Materials Project"}], "energy_above_that_mixture_meV_per_atom": 29}, "structure": {"cell": {"a": 5.49, "c": 7.627}, "sites": [["Ba", "1a", 0, 0, 0], ["Y", "1b", 0, 0, 0.5], ["Pd", "2c", "1/3", "2/3", 0], ["Pd", "6i", 0.5, 0, 0.3079], ["B", "2d", "1/3", "2/3", 0.5]], "relaxed_in": "r²SCAN", "before_relaxation": {"source": "a calculated one, made by putting other elements into a structure from the Materials Project or the Crystallography Open Database and relaxing it with the learned potential PET-OMat", "space_group": "P6/mmm", "cell": {"a": 5.549, "c": 7.644}, "sites": [["Ba", "1a", 0, 0, 0], ["Y", "1b", 0, 0, 0.5], ["Pd", "2c", "1/3", "2/3", 0], ["Pd", "6i", 0.5, 0, 0.309], ["B", "2d", "1/3", "2/3", 0.5]]}}, "notes_on_the_results": {"notes": ["The formation energy is relative to bcc Ba, hcp Y (ferromagnetic in r²SCAN, unlike the real metal; the moments lower that metal by about 40 meV per Y atom), fcc Pd (ferromagnetic in r²SCAN, unlike the real metal; the moments lower that metal by about 10 meV per Pd atom) and α-rhombohedral B.", "No lower state came from starting with parallel or opposed spins."]}, "run_times": {"relaxation_and_ground_state": ["The learned potential PET-MAD, first guess at the structure, which DFT may not use (12 atoms): 14 s on 4 vCPUs (AMD EPYC).", "r²SCAN single point, 10 runs (12 atoms): from 8 s (245 k-points, light settings) to 20 s (245 k-points, spin-polarised, light settings) on 4 vCPUs (AMD EPYC), summing to 2.1 min.", "r²SCAN single point, 4 runs (24 atoms, spin-polarised, light settings): from 10 s (147 k-points) to 26 s (120 k-points) on 16 vCPUs (AMD EPYC), summing to 77 s.", "r²SCAN relaxation (12 atoms, 245 k-points, 4 steps): 9 s on 16 vCPUs (AMD EPYC).", "r²SCAN single point with band energies (12 atoms, 245 k-points, bands at 109 k-points): 11 s on 16 vCPUs (AMD EPYC).", "Together these used 35 vCPU-minutes."]}}